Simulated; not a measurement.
{"formula": "BaCuTe2O7", "space_group": "Ama2", "property": "altermagnetism and spin splitting", "method": {"name": "r²SCAN", "program": "dft", "known_error": "Its classing of a given order agreed with a second analysis for all 137 antiferromagnets in our tests, so it is as sure as the calculated order and structure."}, "notes": ["In the calculated order, spins are opposed in half of the Cu–Cu pairs at 4.94 Å and in all at 5.49 Å. The real crystal's pattern can be another.", "The values leave out spin–orbit coupling.", "The remaining notes are on the crystal's structure and ground state.", "r²SCAN can choose the wrong magnetic order, or give one to a crystal that really has none."], "caution": "The crystal's structure or ground state is in some doubt; see the notes after the results.", "structure": {"cell": {"a": 5.492, "b": 15.603, "c": 7.226}, "sites": [["Ba", "4b", 0.25, 0.2094, 0], ["Cu", "4b", 0.25, 0.1317, 0.4907], ["Te", "4b", 0.25, 0.4224, 0.7407], ["Te", "4b", 0.25, 0.4289, 0.2448], ["O", "4a", 0, 0, 0.1331], ["O", "4b", 0.25, 0.3666, 0.4991], ["O", "4b", 0.25, 0.4811, 0.9737], ["O", "8c", 0.0023, 0.3435, 0.8109], ["O", "8c", 0.0072, 0.1449, 0.6878]], "relaxed_in": "r²SCAN", "starting_structure": "a measured one from the Crystallography Open Database"}, "values": {"is_altermagnet": false, "largest_spin_moment_within_a_sphere_μB": 0.67, "best_other_order_less_best_altermagnet_meV_per_magnetic_atom": -19}, "ground_state": {"method": "r²SCAN", "program": "dft", "energy_above_hull_meV_per_atom": 0, "magnetic_order": "antiferromagnetic"}, "notes_on_the_results": {"notes": ["It isn't an altermagnet, since a translation takes one spin's atoms to the other's, which makes the two spins' bands the same at every k-point. Of the orders that were searched, the best altermagnet lies 19 meV per Cu higher. That compares the best order of each sort on the structure and k-points of the search's rougher runs, and so leaves out what each gains by relaxing.", "The remaining notes are on the crystal's structure and ground state.", "Without a U, the gap in r²SCAN of a compound with moments on an open d shell can be several times too narrow."]}}